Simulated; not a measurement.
{"formula": "La8MgCo4", "space_group": "C2/m", "property": "electric field gradients and quadrupole couplings", "method": {"name": "r²SCAN", "program": "dft", "known_error": "In our tests on 74 crystals, 83 quadrupole couplings of various elements lay typically 10% from the measured ones, and within 25% four times in five, though small ones can be far off."}, "notes": ["The gradients are for atoms at rest. Vzz is the tensor's principal value of largest size. A coupling is the size of eQVzz/h, for the isotope's tabulated quadrupole moment Q (Stone, IAEA, INDC(NDS)-0833, 2021). A site's number counts its element's sites in the structure's order.", "The remaining notes are on the crystal's structure and ground state.", "r²SCAN puts the magnetic metals Cr, Fe and Co too low in energy beside many of their compounds, so one that has been made can seem unstable, most of all where that element is among its competing phases."], "caution": "Some of these results are doubtful; see the notes after them.", "structure": {"cell": {"a": 19.341, "b": 4.104, "c": 13.374, "beta": 132.91}, "sites": [["La", "4i", 0.0497, 0, 0.7364], ["La", "4i", 0.2977, 0, 0.93], ["La", "4i", 0.3525, 0, 0.6717], ["La", "4i", 0.3549, 0, 0.407], ["Mg", "2a", 0, 0, 0], ["Co", "4i", 0.1446, 0, 0.4651], ["Co", "4i", 0.337, 0, 0.1824]], "relaxed_in": "r²SCAN", "starting_structure": "a calculated one from the Alexandria database"}, "values": {"sites": {"La1": {"Vzz_1e21_V_per_m2": 6.57, "asymmetry": 0.59, "isotope": "139La", "quadrupole_coupling_size_MHz": 32.7, "highest_NQR_line_MHz": 6.75}, "La2": {"Vzz_1e21_V_per_m2": 5.3, "asymmetry": 0.2, "isotope": "139La", "quadrupole_coupling_size_MHz": 26.4, "highest_NQR_line_MHz": 5.63}, "La3": {"Vzz_1e21_V_per_m2": 7.99, "asymmetry": 0.32, "isotope": "139La", "quadrupole_coupling_size_MHz": 39.8, "highest_NQR_line_MHz": 8.43}, "La4": {"Vzz_1e21_V_per_m2": 5.41, "asymmetry": 0.19, "isotope": "139La", "quadrupole_coupling_size_MHz": 27.0, "highest_NQR_line_MHz": 5.76}, "Mg": {"Vzz_1e21_V_per_m2": -0.61, "asymmetry": 0.33, "isotope": "25Mg", "quadrupole_coupling_size_MHz": 2.91, "highest_NQR_line_MHz": 0.856}, "Co1": {"Vzz_1e21_V_per_m2": 2.61, "asymmetry": 0.93, "Vzz_axis": "along b", "isotope": "59Co", "quadrupole_coupling_size_MHz": 26.5, "highest_NQR_line_MHz": 5.16}, "Co2": {"Vzz_1e21_V_per_m2": 3.3, "asymmetry": 0.9, "Vzz_axis": "along b", "isotope": "59Co", "quadrupole_coupling_size_MHz": 33.6, "highest_NQR_line_MHz": 6.56}}}, "ground_state": {"method": "r²SCAN", "program": "dft", "energy_above_hull_meV_per_atom": 105, "magnetic_order": "none"}, "notes_on_the_results": {"notes": ["By Löwdin's projections, Co1's d orbitals hold 8.02 electrons, and dxy + dx²−y² − (dxz + dyz)/2 − dz² is +0.01, with z along the axis of Vzz; Co2's d orbitals hold 8.02 electrons, and dxy + dx²−y² − (dxz + dyz)/2 − dz² is 0.00, with z along the axis of Vzz. These counts move charge from anions to cations, so they compare only between sites with like neighbours, and to about 0.03 electron. A positive imbalance makes Vzz more positive, but uneven p orbitals, which aren't counted, often outweigh it.", "At La1, La2, La3, La4 and Mg, a coarser mesh of k-points may change the gradient by up to a quarter, or by 0.04 × 10²¹ V/m² where it is small.", "Where the asymmetry is near 1, Vzz's sign and axis say little."]}, "run_times": {"this_property": ["r²SCAN single point with electric field gradients, 2 runs (13 atoms): 25 s (240 k-points) and 44 s (540 k-points) on 16 vCPUs (AMD EPYC).", "r²SCAN single point (13 atoms, 240 k-points): 37 s on 16 vCPUs (AMD EPYC).", "Together these used 28 vCPU-minutes."]}}